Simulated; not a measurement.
{"series": "the step X–H + H on an anion → bare X + H₂, in a cell of charge +1 (X is the site's own atom), at the dangling bonds in a stack of SiO₂ on the polar faces of Al₀.₂₅Ga₀.₇₅N", "what_changes": "the site", "about": "These values are gathered from the members' own records, and the series may have further members that aren't given here. A pair of members is compared in the methods that have both. The methods disagree on it if two put it in opposite orders, each by more than any stated margin, and it's otherwise too close to tell if one is within that margin. Signs are counted likewise. A percentage is null where the mean size is within the margin. Agreement between methods doesn't show that they're right.", "quantities": [{"quantity": "the barrier from the start, in eV", "methods_and_checks": ["Plane-wave PAW DFT, with waves that fade out about a cutoff of 510 eV and end at 561, the one k-point (¼, ¼, ¼) and 0.01 eV of Gaussian smearing. A learned potential proposed each route, and r²SCAN and HSE06 each relaxed its ends and its elastic band, unless a member's note says otherwise. The other hybrids are single points on HSE06's path, and the other functionals on r²SCAN's. Each member has its own lowest route, so the partner atoms can differ, as well as what the series changes. A route has a start and an end. Each is this route's own local minimum, with the reactants or the products side by side, and their lowest form can lie well under it. A site alone was relaxed once from the clean stack's structure, with no search for lower forms. Against 10 measured activation energies of H₂'s reaction with dangling bonds and of the H's loss, with zero-point terms, HSE06 was 0.35 eV off on average (16% of their size). That missed our marks, but beat predicting no change between like cases. The others' mean misses were: HISS 0.36 eV (17%), r²SCAN 0.39 eV (18%). At the Si and Ge of a channel, its barriers counted from H₂ in the gas were on average 0.33 eV too low (21%), and its energies to free an H atom 0.48 eV too high (18%). Some of the measured barriers count from H₂ dissolved in the oxide, which could move that first error by 0.1 eV (6%) either way. Those are all in Si, SiGe, SiC or SiO₂, and no other material's, passivant's or step's energy was checked. For SiO₂ on the polar faces of Al₀.₂₅Ga₀.₇₅N, the HSE06 barrier for holes from Al₀.₂₅Ga₀.₇₅N into amorphous SiO₂, at its (0001) face, is 2.27 eV (70%) under one laboratory's measurement."], "members": [{"member": "a dangling bond on Ga, backed by three N, at H155, 0.6 Å into the Al₀.₂₅Ga₀.₇₅N from interface 1, the metal face, (0001), of Al₀.₂₅Ga₀.₇₅N under SiO₂", "note": "In r²SCAN another route's start, with the reactants placed otherwise, lies 0.34 eV under this one's, so the barrier from there is that much higher.", "HSE06": 0.37, "HISS": 0.46, "r²SCAN": 0.29}, {"member": "a dangling bond on Ga, backed by three N, at H156, 0.6 Å into the Al₀.₂₅Ga₀.₇₅N from interface 1, the metal face, (0001), of Al₀.₂₅Ga₀.₇₅N under SiO₂", "note": "In r²SCAN another route's start, with the reactants placed otherwise, lies 0.08 eV under this one's, so the barrier from there is that much higher. The two paths differ in whether Ga142–O154 changes, so some of the functionals' spread may come from that.", "HSE06": 0.33, "HISS": 0.45, "r²SCAN": 0.23}, {"member": "a dangling bond on N, backed by three Ga, at H173, 0.9 Å into the Al₀.₂₅Ga₀.₇₅N from interface 2, the N face, (000-1), of Al₀.₂₅Ga₀.₇₅N under SiO₂", "HSE06": 6.2, "HISS": 6.52, "r²SCAN": 5.69}], "agreement": {"margin": 0.05, "all methods": {"on_each_member's_sign": {"agree": 3, "disagree": 0}, "on_each_pair's_order": {"agree": 2, "disagree": 0, "too_close_to_tell": 1}}, "HISS against HSE06": {"on_each_member's_sign": {"agree": 3, "disagree": 0}, "on_each_pair's_order": {"agree": 2, "disagree": 0, "too_close_to_tell": 1}, "mean_difference": 0.177, "mean_absolute_difference_as_percent_of_the_mean_size": 7.7, "mean_absolute_difference_in_changes_between_members_as_percent_of_their_mean_size": 3.9}, "r²SCAN against HSE06": {"on_each_member's_sign": {"agree": 3, "disagree": 0}, "on_each_pair's_order": {"agree": 2, "disagree": 0, "too_close_to_tell": 1}, "mean_difference": -0.23, "mean_absolute_difference_as_percent_of_the_mean_size": 10.0, "mean_absolute_difference_in_changes_between_members_as_percent_of_their_mean_size": 7.3}}}, {"quantity": "the reverse barrier, in eV", "methods_and_checks": ["Plane-wave PAW DFT, with waves that fade out about a cutoff of 510 eV and end at 561, the one k-point (¼, ¼, ¼) and 0.01 eV of Gaussian smearing. A learned potential proposed each route, and r²SCAN and HSE06 each relaxed its ends and its elastic band, unless a member's note says otherwise. The other hybrids are single points on HSE06's path, and the other functionals on r²SCAN's. Each member has its own lowest route, so the partner atoms can differ, as well as what the series changes. A route has a start and an end. Each is this route's own local minimum, with the reactants or the products side by side, and their lowest form can lie well under it. A site alone was relaxed once from the clean stack's structure, with no search for lower forms. Against 10 measured activation energies of H₂'s reaction with dangling bonds and of the H's loss, with zero-point terms, HSE06 was 0.35 eV off on average (16% of their size). That missed our marks, but beat predicting no change between like cases. The others' mean misses were: HISS 0.36 eV (17%), r²SCAN 0.39 eV (18%). At the Si and Ge of a channel, its barriers counted from H₂ in the gas were on average 0.33 eV too low (21%), and its energies to free an H atom 0.48 eV too high (18%). Some of the measured barriers count from H₂ dissolved in the oxide, which could move that first error by 0.1 eV (6%) either way. Those are all in Si, SiGe, SiC or SiO₂, and no other material's, passivant's or step's energy was checked. For SiO₂ on the polar faces of Al₀.₂₅Ga₀.₇₅N, the HSE06 barrier for holes from Al₀.₂₅Ga₀.₇₅N into amorphous SiO₂, at its (0001) face, is 2.27 eV (70%) under one laboratory's measurement."], "members": [{"member": "a dangling bond on Ga, backed by three N, at H155, 0.6 Å into the Al₀.₂₅Ga₀.₇₅N from interface 1, the metal face, (0001), of Al₀.₂₅Ga₀.₇₅N under SiO₂", "note": "In r²SCAN another route's start, with the reactants placed otherwise, lies 0.34 eV under this one's, so the barrier from there is that much higher.", "HSE06": 0.11, "HISS": 0.16, "r²SCAN": 0.07}, {"member": "a dangling bond on Ga, backed by three N, at H156, 0.6 Å into the Al₀.₂₅Ga₀.₇₅N from interface 1, the metal face, (0001), of Al₀.₂₅Ga₀.₇₅N under SiO₂", "note": "In r²SCAN another route's start, with the reactants placed otherwise, lies 0.08 eV under this one's, so the barrier from there is that much higher. The two paths differ in whether Ga142–O154 changes, so some of the functionals' spread may come from that.", "HSE06": 0.23, "HISS": 0.24, "r²SCAN": 0.21}], "agreement": {"margin": 0.05, "all methods": {"on_each_member's_sign": {"agree": 2, "disagree": 0}, "on_each_pair's_order": {"agree": 1, "disagree": 0}}, "HISS against HSE06": {"on_each_member's_sign": {"agree": 2, "disagree": 0}, "on_each_pair's_order": {"agree": 1, "disagree": 0}, "mean_difference": 0.03, "mean_absolute_difference_as_percent_of_the_mean_size": 17.6, "mean_absolute_difference_in_changes_between_members_as_percent_of_their_mean_size": 33.3}, "r²SCAN against HSE06": {"on_each_member's_sign": {"agree": 2, "disagree": 0}, "on_each_pair's_order": {"agree": 1, "disagree": 0}, "mean_difference": -0.03, "mean_absolute_difference_as_percent_of_the_mean_size": 17.6, "mean_absolute_difference_in_changes_between_members_as_percent_of_their_mean_size": 16.7}}}, {"quantity": "the reaction energy, in eV", "methods_and_checks": ["Plane-wave PAW DFT, with waves that fade out about a cutoff of 510 eV and end at 561, the one k-point (¼, ¼, ¼) and 0.01 eV of Gaussian smearing. A learned potential proposed each route, and r²SCAN and HSE06 each relaxed its ends and its elastic band, unless a member's note says otherwise. The other hybrids are single points on HSE06's path, and the other functionals on r²SCAN's. Each member has its own lowest route, so the partner atoms can differ, as well as what the series changes. A route has a start and an end. Each is this route's own local minimum, with the reactants or the products side by side, and their lowest form can lie well under it. A site alone was relaxed once from the clean stack's structure, with no search for lower forms. Against 10 measured activation energies of H₂'s reaction with dangling bonds and of the H's loss, with zero-point terms, HSE06 was 0.35 eV off on average (16% of their size). That missed our marks, but beat predicting no change between like cases. The others' mean misses were: HISS 0.36 eV (17%), r²SCAN 0.39 eV (18%). At the Si and Ge of a channel, its barriers counted from H₂ in the gas were on average 0.33 eV too low (21%), and its energies to free an H atom 0.48 eV too high (18%). Some of the measured barriers count from H₂ dissolved in the oxide, which could move that first error by 0.1 eV (6%) either way. Those are all in Si, SiGe, SiC or SiO₂, and no other material's, passivant's or step's energy was checked. For SiO₂ on the polar faces of Al₀.₂₅Ga₀.₇₅N, the HSE06 barrier for holes from Al₀.₂₅Ga₀.₇₅N into amorphous SiO₂, at its (0001) face, is 2.27 eV (70%) under one laboratory's measurement."], "members": [{"member": "a dangling bond on Ga, backed by three N, at H155, 0.6 Å into the Al₀.₂₅Ga₀.₇₅N from interface 1, the metal face, (0001), of Al₀.₂₅Ga₀.₇₅N under SiO₂", "note": "In r²SCAN another route's start, with the reactants placed otherwise, lies 0.34 eV under this one's, so the barrier from there is that much higher.", "HSE06": 0.26, "HISS": 0.3, "r²SCAN": 0.22}, {"member": "a dangling bond on Ga, backed by three N, at H156, 0.6 Å into the Al₀.₂₅Ga₀.₇₅N from interface 1, the metal face, (0001), of Al₀.₂₅Ga₀.₇₅N under SiO₂", "note": "In r²SCAN another route's start, with the reactants placed otherwise, lies 0.08 eV under this one's, so the barrier from there is that much higher. The two paths differ in whether Ga142–O154 changes, so some of the functionals' spread may come from that.", "HSE06": 0.11, "HISS": 0.21, "r²SCAN": 0.02}], "agreement": {"margin": 0.05, "all methods": {"on_each_member's_sign": {"agree": 1, "disagree": 0, "too_close_to_tell": 1}, "on_each_pair's_order": {"agree": 1, "disagree": 0}}, "HISS against HSE06": {"on_each_member's_sign": {"agree": 2, "disagree": 0}, "on_each_pair's_order": {"agree": 1, "disagree": 0}, "mean_difference": 0.07, "mean_absolute_difference_as_percent_of_the_mean_size": 37.8, "mean_absolute_difference_in_changes_between_members_as_percent_of_their_mean_size": 40.0}, "r²SCAN against HSE06": {"on_each_member's_sign": {"agree": 1, "disagree": 0, "too_close_to_tell": 1}, "on_each_pair's_order": {"agree": 1, "disagree": 0}, "mean_difference": -0.065, "mean_absolute_difference_as_percent_of_the_mean_size": 35.1, "mean_absolute_difference_in_changes_between_members_as_percent_of_their_mean_size": 33.3}}}]}